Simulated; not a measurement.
{"formula": "Ca3AgGa3", "space_group": "C2/m", "property": "optical response and colour of a metal", "method": {"name": "r²SCAN", "program": "dft", "known_error": "In our tests on 21 metals, its reflectance near 633 nm missed the measured one by 4 percentage points in the median, but by 19 to 28 in copper, TiN and AuAl₂, and in an earlier test by 38 in VN."}, "notes": ["The spectrum is that of independent particles, without local fields or spin–orbit coupling. The free electrons' damping isn't calculated, but taken as 0.1 eV. The transitions between bands are smeared by 0.1 eV, and their lifetimes, which would smooth peaks and dips, are left out.", "A reflectance is a flat surface's at normal incidence, and the colour is that of its mirror reflection in daylight. They and ε are means over polarisations. The film is free-standing and has that mean ε, and the sunlight is AM1.5G. The sphere is far smaller than the wavelength, and a value for a range is a mean over photon energy.", "The lowest plasmon is taken as the first energy at which ε₁ rises through zero with an ε₂ under 2, or under 5 if that zero is sharp. The strongest peak of energy loss can lie far higher. Over 8 eV ε₁ often grazes zero, so the plasmon can be many eV wide, and another zero could have counted. Its energy hasn't been tested against measurement."], "structure": {"cell": {"a": 10.858, "b": 4.555, "c": 14.811, "beta": 110.77}, "sites": [["Ca", "4i", 0.0353, 0, 0.3806], ["Ca", "4i", 0.1069, 0, 0.925], ["Ca", "4i", 0.247, 0, 0.2283], ["Ag", "4i", 0.2529, 0, 0.6016], ["Ga", "4i", 0.3726, 0, 0.4583], ["Ga", "4i", 0.3998, 0, 0.9223], ["Ga", "4i", 0.4573, 0, 0.7699]], "relaxed_in": "r²SCAN", "starting_structure": "a calculated one from the Alexandria database"}, "values": {"unscreened_plasma_energy_of_free_electrons_eV": 3.1, "least_unscreened_plasma_energy_over_polarisations_eV": 2.35, "polarisation_of_plasmon_and_onset": "in the direction in which the crystal conducts best", "lowest_plasmon_eV": 12.0, "interband_onset_eV": null, "reflectance_percent": {"450 nm": 50, "550 nm": 54, "633 nm": 59, "650 nm": 59}, "permittivity_at_633_nm": {"ε1": -6.5, "ε2": 15}, "interband_ε2": {"0.5 eV": 64, "0.75 eV": 37, "1 eV": 25, "1.25 eV": 21, "1.5 eV": 21, "2 eV": 14, "3 eV": 6.8, "5 eV": 5.5}, "plasmonic_quality_−ε1/ε2_at_633_nm": 0.44, "colour_CIELAB": {"L*": 80, "a*": 0, "b*": 5, "C*": 5}, "sunlight_absorbed_by_an_opaque_piece_percent": 41, "daylight_through_a_10_nm_film_percent": 33, "width_of_hyperbolic_range_eV": 0.0, "absorption_of_a_small_sphere_in_water_um2_per_um3": {"400 to 700 nm": 27, "700 to 1350 nm": 6.8}, "mean_interband_ε2_from_800_to_2500_nm": 30}, "ground_state": {"method": "r²SCAN", "program": "dft", "energy_above_hull_meV_per_atom": 29, "magnetic_order": "none"}, "notes_on_the_results": {"notes": ["The free electrons' plasma energy is 3.10 eV (3.6 along b, 3.2 at 42° from c and 2.3 at 21° from a). The plasmon is given for light polarised in the direction in which the crystal conducts best. That polarisation's ε₁ first rises through zero at 2.96 eV, but with an ε₂ of 6.8 that is too damped to count as a plasmon. The lowest zero that is sharp, or has little loss, is the plasmon at 12.00 eV.", "For light polarised in the direction in which the crystal conducts best, the ε₂ of the transitions between bands is already over 1 at 0.3 eV, the lowest energy that is looked at, so no onset is given. A clear window, in which it stays under 1 just above the plasmon, is looked for only where the plasmon lies under 5 eV.", "At 633 nm, depending on the polarisation, the reflectance runs from 55 to 63%, a contrast of 8 points.", "Between 0.5 and 5 eV, a small sphere of it in water absorbs with its most prominent peak at 3.64 eV, where its cross-section for each volume is 70 μm² per μm³ and ε is −1.7 + 3.8i for the polarisation that absorbs most. The sphere's plasmon needs ε₁ near −3.5 and a small ε₂.", "From 3.64 eV to 5.17 eV, ε₁ is negative for one polarisation and positive for another, and that is the widest of several such stretches. But to count as hyperbolic it has to be larger in size than ε₂ in both, and no such range is 0.05 eV wide. Within that stretch it comes nearest at 4.07 eV, where ε is −0.69 + 5.0i nearly perpendicular to the ab plane and 0.78 + 5.8i along b."]}, "run_times": {"this_property": ["r²SCAN single point with independent-particle optics (14 atoms, 200 k-points, 100-point k-mesh for the optics, 215 bands, k·p interpolation between the k-points): 76 s on 16 vCPUs (AMD EPYC)."]}}